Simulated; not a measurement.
{"formula": "RuPS", "space_group": "P2_1/c", "property": "dielectric response", "method": {"name": "r²SCAN perturbation theory, at 0 K", "program": "dft", "known_error": "In our tests against measurements, in r²SCAN, electronic permittivities over 5, in transition metals' compounds, were typically 16% too high (12 crystals), and static ones from 20 to 40 were 16% off (20, mostly measured at room temperature)."}, "notes": ["In our tests on crystals that have gaps under 1.5 eV and no Pb or Bi, the electronic permittivity was up to 40% off.", "The indices and the reflectance, at normal incidence, hold well below the gap and above the vibrations, and the polarisability is by Clausius and Mossotti's relation. A single permittivity is a mean over directions, and the single index and the reflectance follow from the mean electronic permittivity. The principal indices are listed lowest first, and the birefringence is their spread.", "Tensors have x along a and y in the plane of a and b, and a Born tensor is that of the atom at its site's listed position, with a row for each direction of the field.", "The listed frequencies are harmonic, at Γ and transverse, with each degenerate set given once. Stability away from Γ wasn't calculated."], "caution": "Some of these results are doubtful; see the notes after them.", "structure": {"cell": {"a": 5.747, "b": 5.772, "c": 5.812, "beta": 110.7}, "sites": [["Ru", "4e", 0.226, 0.0023, 0.2073], ["P", "4e", 0.3489, 0.1216, 0.6278], ["S", "4e", 0.1646, 0.6211, 0.309]], "relaxed_in": "r²SCAN", "starting_structure": "a calculated one from the Materials Project"}, "values": {"static_permittivity": 23.3, "electronic_permittivity": 17.0, "ionic_permittivity": 6.28, "refractive_index": 4.13, "principal_refractive_indices": [4.054, 4.152, 4.172], "birefringence": 0.118, "reflectance_below_the_gap": 0.372, "electronic_polarisability_Å3_per_formula_unit": 9.07, "static_permittivity_tensor": [[22.8, 0, 1.1], [0, 22.9, 0], [1.1, 0, 24.2]], "electronic_permittivity_tensor": [[16.6, 0, 0.4], [0, 17.2, 0], [0.4, 0, 17.2]], "born_charges_e": [{"site": "Ru", "mean": -4.96, "tensor": [[-5.11, -0.27, -0.27], [0.57, -4.64, -0.45], [-0.05, 0.15, -5.12]]}, {"site": "P", "mean": 3.05, "tensor": [[3.01, 0.26, 0.5], [0.3, 2.9, -0.33], [-0.12, -0.14, 3.26]]}, {"site": "S", "mean": 1.9, "tensor": [[2.1, -0.07, -0.23], [0.28, 1.74, -0.26], [0.17, -0.21, 1.86]]}], "infrared_active_frequencies_cm-1": [186, 206, 234, 289, 310, 319, 327, 347, 349, 388, 392, 405, 405, 445, 447], "permittivity_that_each_adds": [0.0, 0.01, 0.01, 0.14, 0.89, 1.04, 1.96, 0.59, 0.57, 0.42, 0.04, 0.14, 0.21, 0.11, 0.15], "other_optical_frequencies_cm-1": [178, 183, 196, 199, 272, 273, 294, 296, 317, 325, 346, 350, 366, 368, 381, 421, 436, 481], "highest_polar_longitudinal_frequency_cm-1": 458}, "ground_state": {"method": "r²SCAN", "program": "dft", "energy_above_hull_meV_per_atom": 92, "magnetic_order": "none"}, "notes_on_the_results": {"notes": ["The k-mesh may be coarse for the vibrations. It wasn't refined further, since a small error in their forces would change the static permittivity by under 4%.", "The least direct gap is only 1.20 eV in r²SCAN, whose gaps are usually too narrow, so the electronic permittivity and the figures that follow from it may be too large. In our tests r²SCAN's ε∞ was 7% above measurement in GaAs, but 29% in Cu₂O, whose band edge has d states.", "Of the 6.28 that the ions add to the mean permittivity, 1.96 comes from the vibration at 327 cm⁻¹ (kinetic energy 35% P, 33% S and 32% Ru), 1.04 from that at 319 cm⁻¹ (50% S, 33% P and 17% Ru) and 0.89 from that at 310 cm⁻¹ (46% P, 30% S and 25% Ru). The lowest vibration that adds 0.1 or more is at 289 cm⁻¹ (53% S, 35% P and 12% Ru), and adds 0.14. The polar vibrations' mean frequency, weighted by what each adds and taken over inverse squares, is 336 cm⁻¹.", "The lowest optical vibration's kinetic energy is 65% Ru, 21% S and 14% P, and the highest one's 73% S and 27% P.", "The structure's symmetry forbids piezoelectricity.", "The remaining notes are on the crystal's structure and ground state.", "The crystal lies 92 meV per atom above another structure of this formula, one from our own calculations in space group P2_1/c too but with its atoms arranged differently.", "At its size, the gap in r²SCAN is typically 20 to 40% too narrow, by our tests, and can be under half the real one."]}, "run_times": {"this_property": ["r²SCAN DFPT Γ-point phonons, permittivity and Born charges with their ground state (12 atoms, 150 k-points, further k-points of its own for the field's response): 54 s on 16 vCPUs (AMD EPYC)."]}}